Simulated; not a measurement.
{"formula": "BaPt2InSn", "space_group": "P4/nmm", "property": "electric field gradients and quadrupole couplings", "method": {"name": "r²SCAN", "program": "dft", "known_error": "These runs use's own PAW data, which differ from the ground state's."}, "notes": ["The gradients are for atoms at rest. Vzz is the tensor's principal value of largest size. A coupling is the size of eQVzz/h, for the isotope's tabulated quadrupole moment Q (Stone, IAEA, INDC(NDS)-0833, 2021). A site's number counts its element's sites in the structure's order.", "Spin–orbit coupling is left out, which can move the gradients at and beside Pt, In and Sn. In our tests it moved some heavy elements' by next to nothing, and Bi's in Bi₂Se₃ by over half."], "caution": "Some of these results are doubtful; see the notes after them.", "structure": {"origin_choice": 2, "cell": {"a": 4.813, "c": 10.542}, "sites": [["Ba", "2c", 0.25, 0.25, 0.239], ["Pt", "2a", 0.75, 0.25, 0], ["Pt", "2c", 0.25, 0.25, 0.6206], ["In", "2c", 0.25, 0.25, 0.8794], ["Sn", "2b", 0.75, 0.25, 0.5]], "relaxed_in": "r²SCAN", "starting_structure": "a calculated one from the Open Quantum Materials Database"}, "values": {"sites": {"Ba": {"Vzz_1e21_V_per_m2": 0.29, "asymmetry": 0.0, "isotope": "137Ba", "quadrupole_coupling_size_MHz": 1.63, "highest_NQR_line_MHz": 0.817}, "Pt1": {"Vzz_1e21_V_per_m2": 20.3, "asymmetry": 0.0, "Vzz_axis": "along c"}, "Pt2": {"Vzz_1e21_V_per_m2": -6.06, "asymmetry": 0.0, "Vzz_axis": "along c (towards a neighbouring In)"}, "In": {"Vzz_1e21_V_per_m2": -6.42, "asymmetry": 0.0, "isotope": "115In", "quadrupole_coupling_size_MHz": 120, "highest_NQR_line_MHz": 20.0}, "Sn": {"Vzz_1e21_V_per_m2": -7.96, "asymmetry": 0.0}}}, "ground_state": {"method": "r²SCAN", "program": "dft", "energy_above_hull_meV_per_atom": 29, "magnetic_order": "none"}, "notes_on_the_results": {"notes": ["By Löwdin's projections in the DFT code, Pt1's d orbitals hold 9.18 electrons, and dxy + dx²−y² − (dxz + dyz)/2 − dz² is −0.06, with z along the axis of Vzz; Pt2's d orbitals hold 9.08 electrons, and dxy + dx²−y² − (dxz + dyz)/2 − dz² is −0.09, with z along the axis of Vzz. These counts move charge from anions to cations, so they compare only between sites with like neighbours, and to about 0.03 electron. A positive imbalance makes Vzz more positive, but uneven p orbitals, which aren't counted, often outweigh it.", "The gradient at Pt1 and Pt2 is what is left of large parts that cancel.", "At Ba, In and Sn, a coarser mesh of k-points may change the gradient by up to a quarter, or by 0.04 × 10²¹ V/m² where it is small.", "We haven't compared a gradient at Pt1 and Pt2 with measurement, so the known error doesn't cover it.", "The remaining notes are on the crystal's structure and ground state.", "The crystal lies 29 meV per atom above another structure of this formula, one from OQMD in space group P2_1/m."]}, "run_times": {"this_property": ["r²SCAN single point with electric field gradients (10 atoms, 1,620 k-points): 49 s on 4 vCPUs (Intel Xeon).", "r²SCAN single point with electric field gradients on a coarser k-mesh as a check (10 atoms, 768 k-points): 91 s on 4 vCPUs (Intel Xeon).", "r²SCAN single point (10 atoms, 384 k-points): 36 s on 4 vCPUs (Intel Xeon).", "Together these used 12 vCPU-minutes."]}}